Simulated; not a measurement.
{"formula": "Rb2MnTiS4", "space_group": "Fddd", "property": "magnetic ordering temperature, exchange couplings and magnons", "method": {"name": "r²SCAN+rVV10 fit to collinear orders' energies, with a classical Monte Carlo", "program": "The DFT code and UppASD 6.0.2", "known_error": "On insulators in our tests, it came within a quarter of the measured ordering temperature for 8 of 17, and was mostly too high."}, "notes": ["These values belong to the calculated collinear order, which may well not be the real one, and another order would have others.", "The couplings are from the energies of collinear orders, with the relaxed crystal held. 11 runs were made, in cells of up to 32 atoms. The k-meshes have 10 to 20 points.", "The model leaves out anisotropy, which can hold a collinear order against a small gain.", "The Curie–Weiss temperature is much rougher than an ordering temperature, and can have the wrong sign where couplings compete.", "A coupling's neighbours are the number of such pairs that an atom of its first site has, on average.", "With the same couplings, quantum spins S would have mean-field and Curie–Weiss temperatures (S + 1)/S times as large as these classical ones.", "For Cr, Mn, Fe and Ni, r²SCAN's couplings are about 1.2 to 2.2 times too strong (judging by Alaei et al., arXiv:2504.15764). Classical spins order too low, which partly hides that in the temperature.", "The remaining notes are on the crystal's structure and ground state.", "Without a U, the gap in r²SCAN+rVV10 of a compound with moments on an open d shell can be several times too narrow.", "r²SCAN+rVV10 can choose the wrong magnetic order, or give one to a crystal that really has none."], "caution": "Some of these results are doubtful; see the notes after them.", "values": {"neel_temperature_K": null, "mean_field_temperature_K": null, "curie_weiss_temperature_K": 15, "model_keeps_the_order": false, "magnon_bandwidth_meV": null, "mean_spins_with_what_they_induce_μB": {"Mn": 5.0}, "chief_couplings": [{"pair": "Mn–Mn", "distance_Å": 5.81, "neighbours": 2, "spins": "parallel", "J_meV": 4.09}, {"pair": "Mn–Mn", "distance_Å": 6.89, "neighbours": 4, "spins": "opposed", "J_meV": -0.01}, {"pair": "Mn–Mn", "distance_Å": 7.25, "neighbours": 4, "spins": "parallel", "J_meV": -0.28}, {"pair": "Mn–Mn", "distance_Å": 8.02, "neighbours": 4, "spins": "opposed", "J_meV": -0.76}]}, "structure": {"origin_choice": 2, "cell": {"a": 5.81, "b": 13.29, "c": 23.426}, "sites": [["Rb", "16g", 0.125, 0.125, 0.3019], ["Mn", "8a", 0.125, 0.125, 0.125], ["Ti", "8b", 0.125, 0.125, 0.625], ["S", "32h", 0.113, 0.2768, 0.8219]], "relaxed_in": "r²SCAN+rVV10", "starting_structure": "a calculated one from the Alexandria database"}, "ground_state": {"method": "r²SCAN+rVV10", "program": "dft", "energy_above_hull_meV_per_atom": 30, "magnetic_order": "antiferromagnetic"}, "notes_on_the_results": {"notes": ["They are fitted to E = −Σ J e·e over pairs of unit vectors, so a positive J favours parallel spins. There are 4 couplings, out to 8.0 Å, which take in those of longer bonds. The fit misses the energies by 0.01 meV per spin, where those energies span 9.9 meV per spin.", "All of one atom's couplings add up to: Mn +10.2 meV. In such a sum each counts as positive where it favours this order. In the model, parallel spins lie 3.1 meV per spin above this order, with the structure held.", "Cooled in UppASD, the model ends in a spiral or canted state, 0.11 meV per spin below this order. That gain is 2.1% of the cooled state's energy. In that state the Mn–Mn pairs at 7.25 Å that are parallel in this order have a mean cosine of 0.00, and the Mn–Mn pairs at 8.02 Å that are opposed in this order have a mean cosine of −0.71.", "In a classical Monte Carlo (UppASD) the cooled state orders at 18 K, against 40 K in mean field. Since that state isn't the collinear order that was calculated, neither of its temperatures is given as a value."]}, "run_times": {"this_property": ["r²SCAN+rVV10 single point, 2 runs (16 atoms, 20 k-points, spin-polarised): 31 to 32 s each on 4 vCPUs (Intel Xeon).", "r²SCAN+rVV10 single point, 9 runs (32 atoms, spin-polarised): from 17 s (10 k-points) to 46 s (12 k-points) on 16 vCPUs (Intel Xeon), summing to 4.2 min.", "UppASD, classical Heisenberg Monte Carlo temperature scan with the model's ground state (2 spins and 14 couplings per cell, supercells of some thousands of spins): 24 s on 16 vCPUs (AMD EPYC).", "Together these used 77 vCPU-minutes."]}}